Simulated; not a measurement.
{"formula": "AgCuCdCl4", "space_group": "Imma", "property": "relaxed structure and formation energy", "method": {"name": "r²SCAN", "program": "dft", "known_error": "On oxides and halides in our tests, it missed measured formation enthalpies by 0.07 eV per atom and volumes by 1% on average. Its competing phases and elements may have used any of our builds. Put on one zero, their energies agreed within 0.13 meV per atom in nine of ten, but about one magnetic run in fifty ended in another state."}, "notes": ["A learned potential took the relaxation's first steps, and DFT finished it. No distortion of lower symmetry was looked for, except any that an order of spins or orbitals brings, so the crystal may be unstable against one.", "The hull is built from a list of measured and predicted phases of these elements, in the same method. Most of those were relaxed by a learned potential and then loosely by DFT, which in a few left the potential's cell as it was.", "In our tests the cohesive energies of 22 transition metals missed by 0.4 eV per atom on average, and a compound carries its elements' errors in proportion.", "A label such as Cl1 counts that element's sites, in the structure's order.", "The formation energy is relative to fcc Ag, fcc Cu, hcp Cd and Cl₂ molecules.", "Our list of phases has no other structure of this formula, so none was compared.", "r²SCAN binds monovalent Cu in halides too weakly against divalent Cu and the metal, by 0.3 to 0.5 eV for each Cu atom in our tests against measurement. So it makes the real CuCl, CuBr and CuI unstable, and halides with less Cu too stable.", "r²SCAN puts Cu's and Ag's filled d levels too high, so such a compound's gap is typically 1 to 2 eV too narrow, and can close."], "values": {"formation_energy_eV_per_atom": -0.89, "energy_above_hull_meV_per_atom": 58, "cohesive_energy_eV_per_atom": 2.75, "band_gap_eV": 0.72, "gap_is_direct": true, "least_direct_gap_eV": 0.72, "density_g_per_cm3": 4.43, "volume_Å3_per_atom": 22.8, "magnetic_order": "none", "dimensions_of_bonding": 3, "is_polar": false, "nearest_neighbours_Å": {"Cu–Cl": 2.47, "Ag–Cl": 2.52, "Cd–Cl": 2.64}, "neighbours": {"Ag": "4 Cl (2 at 2.52 and 2 at 2.64 Å) [AgCl₄, with angles of 90, 108 and 128°]", "Cu": "6 Cl (4 at 2.47 and 2 at 2.76 Å) [CuCl₆ octahedron, uneven bonds, angles 84 to 96°]", "Cd": "6 Cl (2 at 2.64 and 4 at 2.65 Å) [CdCl₆ octahedron, angles 84 to 96°]", "Cl1": "2 Cu at 2.47 Å, 1 Ag at 2.52 Å and 1 Cd at 2.64 Å", "Cl2": "1 Ag at 2.64 Å, 2 Cd at 2.65 Å and 1 Cu at 2.76 Å"}, "shortest_distances_of_other_pairs_Å": {"Cu–Cu": 3.65, "Cu–Cd": 3.86, "Cd–Cd": 3.93}, "lowest_mixture_of_other_formulas": [{"formula": "CdCl2", "space_group": "R-3m", "share_of_atoms": 0.429, "formation_energy_eV_per_atom": -1.378, "structure_is_from": "the Materials Project"}, {"formula": "AgCl", "space_group": "Fm-3m", "share_of_atoms": 0.286, "formation_energy_eV_per_atom": -0.642, "structure_is_from": "the Materials Project"}, {"formula": "Cu3Cl4", "space_group": "I-42m", "share_of_atoms": 0.25, "formation_energy_eV_per_atom": -0.693, "structure_is_from": "OQMD"}, {"formula": "Cu", "share_of_atoms": 0.036}], "energy_above_that_mixture_meV_per_atom": 58}, "structure": {"cell": {"a": 7.303, "b": 7.856, "c": 11.127}, "sites": [["Ag", "4e", 0, 0.25, 0.6657], ["Cu", "4c", 0.25, 0.25, 0.25], ["Cd", "4a", 0, 0, 0], ["Cl", "8h", 0, 0.0392, 0.2356], ["Cl", "8i", 0.2432, 0.25, 0.0019]], "relaxed_in": "r²SCAN", "before_relaxation": {"source": "a calculated one from the Alexandria database", "space_group": "Imma", "cell": {"a": 7.396, "b": 7.848, "c": 11.467}, "sites": [["Ag", "4e", 0, 0.25, 0.6615], ["Cu", "4c", 0.25, 0.25, 0.25], ["Cd", "4a", 0, 0, 0], ["Cl", "8h", 0, 0.0394, 0.2336], ["Cl", "8i", 0.2432, 0.25, 0.0011]]}}, "notes_on_the_results": {"notes": ["Through its 4 Cl, Ag shares corners with 6 Cu and 6 Cd. Through its 6 Cl, Cu shares edges with 2 Cu and 4 Cd, and corners with 6 Ag. Through its 6 Cl, Cd shares edges with 4 Cu and 2 Cd, and corners with 6 Ag.", "No lower state came from starting with parallel or opposed spins.", "The band gap is direct, at Γ."]}, "run_times": {"relaxation_and_ground_state": ["The learned potential PET-MAD, first guess at the structure, which DFT may not use (14 atoms): 21 s on 4 vCPUs (AMD EPYC).", "r²SCAN single point, 5 runs (14 atoms): from 13 s (48 k-points, light settings) to 41 s (48 k-points, spin-polarised, light settings) on 4 vCPUs (Intel Xeon), summing to 2.2 min.", "r²SCAN relaxation (14 atoms, 4×4×4 k-mesh, 5 steps): 7 s on 16 vCPUs (Intel Xeon).", "r²SCAN single point with band energies (14 atoms, 72 k-points, bands at 72 k-points): 10 s on 16 vCPUs (Intel Xeon).", "r²SCAN single point with band energies (14 atoms, 72 k-points, bands at 4 k-points): 20 s on 4 vCPUs (Intel Xeon).", "Together these used 16 vCPU-minutes."]}}